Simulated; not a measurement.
{"formula": "Eu9MgB20O41S2", "space_group": "P6_3/m", "property": "a calculation that gave no result", "of": "relaxed structure and ground state", "method": {"name": "r²SCAN", "program": "VASP 6.6.1", "in_general": "The crystal is relaxed with density functional theory in VASP, a plane-wave PAW code, using r²SCAN, a meta-GGA functional, with spin. DFT starts from a learned potential's guess (PET-MAD or PET-OMat) where that lies near the starting structure, and from the starting structure too where the guess goes far. A few collinear magnetic orders are tried wherever a moment survives, and the relaxation keeps the starting symmetry unless such an order lowers it. All this is at 0 K, for perfectly ordered crystals, without zero-point energy, spin–orbit coupling, a Hubbard U or long-range dispersion forces. VASP gives the energies, forces and stresses, and our own optimiser moves the atoms and the cell, with the stress corrected for the finite cutoff."}, "notes": ["Its times may leave out other runs that it had begun."], "structure": {"relaxed_in": null, "starting_structure": "a measured one from the Crystallography Open Database", "before_relaxation": {"space_group": "P6_3/m", "cell": {"a": 8.271, "c": 24.919}, "sites": [["Eu", "6h", 0.0898, 0.3155, 0.25], ["Eu", "12i", 0.1081, 0.7729, 0.6038], ["Mg", "2b", 0, 0, 0], ["B", "4f", "1/3", "2/3", 0.5313], ["B", "12i", 0.1357, 0.5019, 0.6999], ["B", "12i", 0.1386, 0.7328, 0.0377], ["B", "12i", 0.1447, 0.628, 0.1318], ["O", "4f", "1/3", "2/3", 0.5886], ["O", "6h", 0.4254, 0.3911, 0.25], ["O", "12i", 0.0259, 0.3968, 0.6538], ["O", "12i", 0.0858, 0.8592, 0.0527], ["O", "12i", 0.1127, 0.5926, 0.0728], ["O", "12i", 0.1796, 0.6971, 0.6939], ["O", "12i", 0.1845, 0.4806, 0.1484], ["O", "12i", 0.2042, 0.734, 0.5132], ["S", "4e", 0, 0, 0.1711]]}}, "notes_on_the_results": {"notes": ["It was stopped before it finished."]}, "run_times": {"this_calculation": ["The learned potential PET-OMat, first guess at the structure, which DFT may not use (146 atoms): 31 s on 4 vCPUs (AMD EPYC).", "VASP, r²SCAN single point, unfinished, 2 runs (146 atoms, 9 k-points, spin-polarised, light settings): 6.0 h each on 16 vCPUs (AMD EPYC).", "Together these used 192 vCPU-hours."]}}